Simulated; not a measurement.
{"formula": "CrFeNi2", "space_group": "I-4m2", "property": "plasma frequency and Fermi velocity", "method": {"name": "r²SCAN", "program": "The DFT code and BoltzTraP2 26.3.1", "known_error": "In our tests on 28 metals, its plasma frequencies missed the measured ones by 13% in the median and were mostly too high, most of all in the magnets Fe and FeSn, at 1.7 and 2.6 times the measured."}, "notes": ["BoltzTraP2 interpolated the bands from 380 irreducible k-points. The sums over the Fermi surface are at 300 K, without spin–orbit coupling. The plasma frequency is Drude's, unscreened. All electrons are taken to have one mean free path λ, which isn't calculated. Correlations that make electrons heavier are left out.", "These are the figures of the magnetic order that is given, and can change much with that order.", "The remaining notes are on the crystal's structure and ground state.", "r²SCAN puts the magnetic metals Cr, Fe and Co too low in energy beside many of their compounds, so one that has been made can seem unstable, most of all where that element is among its competing phases.", "r²SCAN can give a metal moments that are too large, or that the real one lacks, and can choose the wrong order."], "values": {"plasma_frequency_eV": 4.07, "rms_fermi_velocity_1e5_m_per_s": 3.29, "resistivity_times_mean_free_path_1e-16_ohm_m2": 11.6, "lowest_plasma_frequency_eV": 3.7, "highest_plasma_frequency_eV": 4.73, "resistivity_times_mean_free_path_along_best_axis_1e-16_ohm_m2": 8.58, "resistivity_times_mean_free_path_along_worst_axis_1e-16_ohm_m2": 14.0, "spin_polarisation_of_current_percent": 24}, "structure": {"cell": {"a": 3.562, "c": 7.207}, "sites": [["Cr", "2a", 0, 0, 0], ["Fe", "2c", 0, 0.5, 0.25], ["Ni", "2b", 0, 0, 0.5], ["Ni", "2d", 0, 0.5, 0.75]], "relaxed_in": "r²SCAN", "starting_structure": "a calculated one from the Alexandria database"}, "ground_state": {"method": "r²SCAN", "program": "dft", "energy_above_hull_meV_per_atom": 103, "magnetic_order": "ferrimagnetic"}, "notes_on_the_results": {"notes": ["The plasma frequency is 3.70 eV in the ab plane and 4.73 along c, with a root mean square of 4.07.", "The resistivity times λ is 14.0 × 10⁻¹⁶ Ω m² in the ab plane and 8.58 along c, with a harmonic mean of 11.6.", "The mean plasma frequency is 3.21 eV for the majority spin and 2.50 eV for the minority spin, which add in squares. In these sums the two spins have 0.17 and 0.50 states per eV and atom, with root-mean-square velocities of 5.13 and 2.34 × 10⁵ m/s. With one relaxation time, the current's spin polarisation is 24%, in favour of the majority spin."]}, "run_times": {"this_property": ["r²SCAN single point with band energies, 3 runs (4 atoms, 4,800 k-points, spin-polarised): from 12 s (bands at 153 k-points) to 22 s (bands at 380 k-points) on 16 vCPUs (AMD EPYC), summing to 50 s.", "BoltzTraP2, band interpolation and Boltzmann transport, 2 runs (4 atoms): 10 s (8 bands, 153 irreducible k-points) and 11 s (9 bands, 380 irreducible k-points) on 4 vCPUs (AMD EPYC).", "Together these used 15 vCPU-minutes."]}}